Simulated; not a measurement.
{"formula": "CaY4Pd5", "space_group": "P4/mmm", "property": "Bader charges", "method": {"name": "r²SCAN, with Bader's analysis of the density", "program": "our DFT code", "known_error": "In our tests on over 100 crystals, our DFT code's and VASP's mean charges of an element differed by 0.01 e in the median, and by about 0.3 e at most, in perchlorates, where our DFT code's match a calculation with all the electrons."}, "notes": ["Sites are numbered by element in the order of the structure's list, and are given only where an element's atoms differ by 0.05 e or more.", "A Bader charge is not an oxidation state: in a salt it's usually smaller, and in an alloy it also counts how the atoms share the space.", "Our own script averages the atoms' charges, and gives any maximum of the density on a bond between two like atoms of a non-metal or metalloid to those atoms.", "Electrons between the atoms, as in an electride, count as an atom's unless the density has a maximum there."], "structure": {"cell": {"a": 3.499, "c": 17.587}, "sites": [["Ca", "1a", 0, 0, 0], ["Y", "2g", 0, 0, 0.201], ["Y", "2g", 0, 0, 0.4006], ["Pd", "1d", 0.5, 0.5, 0.5], ["Pd", "2h", 0.5, 0.5, 0.1107], ["Pd", "2h", 0.5, 0.5, 0.3021]], "relaxed_in": "r²SCAN", "starting_structure": "a calculated one from the Alexandria database"}, "values": {"mean_charges_e": {"Ca": 1.34, "Y": 1.65, "Pd": -1.59}, "charges_of_unlike_sites_e": {"Pd1": -1.64, "Pd2": -1.55, "Pd3": -1.6}, "mean_basin_volumes_Å3": {"Ca": 14.3, "Y": 15.4, "Pd": 27.9}}, "ground_state": {"method": "r²SCAN", "program": "our DFT code", "energy_above_hull_meV_per_atom": 17, "magnetic_order": "none"}, "run_times": {"this_property": ["Our DFT code, r²SCAN single point with Bader charges (10 atoms, 392 k-points): 27 s on 4 vCPUs (AMD EPYC)."]}}